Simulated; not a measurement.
{"formula": "Rb3NaZn2H8", "space_group": "P-3m1", "property": "effective masses", "method": {"name": "r²SCAN without spin–orbit coupling or phonons, as the bare bands' conductivity masses, averaged over each edge's carriers at 300 K", "program": "The DFT code and BoltzTraP2 26.3.1", "known_error": "In our tests against HSE06 with spin–orbit coupling, r²SCAN's mean masses were 8% off for the electrons of 12 semiconductors and 13% off for the holes of nine, which were mostly too light."}, "notes": ["A carrier's mass is the harmonic mean over directions.", "The distance to the next band is the least at one k-point, among the states within 0.1 eV of the edge.", "Coordinates of k are in the reciprocal axes of the conventional cell.", "The remaining notes are on the crystal's structure and ground state.", "The gap in r²SCAN is typically 20 to 30% too narrow, by our tests."], "caution": "Some of these results are doubtful; see the notes after them.", "structure": {"cell": {"a": 5.925, "c": 7.83}, "sites": [["Rb", "1a", 0, 0, 0], ["Rb", "2d", "1/3", "2/3", 0.3165], ["Na", "1b", 0, 0, 0.5], ["Zn", "2d", "1/3", "2/3", 0.7556], ["H", "2d", "1/3", "2/3", 0.9609], ["H", "6i", 0.183, 0.817, 0.676]], "relaxed_in": "r²SCAN", "starting_structure": "a calculated one, made by putting other elements into a structure from the Materials Project or the Crystallography Open Database and relaxing it with the learned potential PET-OMat"}, "values": {"electron_mass_mₑ": 0.52, "electron_masses_by_direction_mₑ": {"in the ab plane": 0.44, "along c": 0.82}, "electron_density_of_states_mass_mₑ": 1.3, "effective_density_of_conduction_states_at_300_K_per_cm3": 3.7e+19, "conduction_bottom_at": "near k = (0, 0, 0.12)", "distance_to_the_next_conduction_band_eV": 0.8, "hole_mass_mₑ": 1.6, "hole_masses_by_direction_mₑ": {"in the ab plane": 4.5, "along c": 0.69}, "hole_density_of_states_mass_mₑ": 3.3, "effective_density_of_valence_states_at_300_K_per_cm3": 1.5e+20, "valence_top_at": "Γ", "distance_to_the_next_valence_band_eV": 0.31}, "ground_state": {"method": "r²SCAN", "program": "dft", "energy_above_hull_meV_per_atom": 1, "magnetic_order": "none"}, "notes_on_the_results": {"notes": ["The conduction band comes within 0.02 eV of its bottom at Γ too.", "HSE06 puts the conduction bottom at K, so the electrons' masses may differ from these."]}, "run_times": {"this_property": ["r²SCAN single point with band energies, 2 runs (14 atoms, 48 k-points): 3 s (bands at 2 k-points) and 7 s (bands at 38 k-points) on 4 vCPUs.", "r²SCAN single point with band energies, 5 runs (14 atoms, 48 k-points): from 4 s (bands at 82 k-points) to 13 s (bands at 320 k-points) on 16 vCPUs, summing to 46 s.", "BoltzTraP2, band interpolation and Boltzmann transport (14 atoms, 5 bands, 542 irreducible k-points): 17 s on 4 vCPUs (AMD EPYC).", "Together these used 14 vCPU-minutes."]}}